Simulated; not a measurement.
{"material": "monolayer GaSe on Nb₂CS₂", "family": "contacts to monolayer semiconductors", "design": {"channel": "GaSe", "contact": "Nb2CS2", "face": null}, "system": "monolayer GaSe on Nb₂CS₂", "channel": "GaSe", "contact": "Nb₂CS₂", "contact_structure": "sulfur-ended MXene", "contact_face": "(0001)", "method": "One unstrained sheet on a slab of the contact, relaxed in r²SCAN+rVV10 by our DFT code, with 0.1 eV of Gaussian smearing, from a structure that the learned potential PET-MAD had chosen and relaxed. The free sheet's HSE06 band edges, with spin–orbit shifts from r²SCAN in VASP, are placed by the electrostatic potential at the sheet's innermost atoms. The values are the cells' weighted mean.", "check_against_measurements": {"summary": "Against published spectra of 18 monolayers on clean conductors (such as those of Bruix et al.), hole barriers were 0.20 eV off (root mean square, and 0.64 at worst), and the change from one channel to another 0.13 eV off, while three monolayer transistors' electron barriers (Xing et al. and Liu et al.) were 0.16 to 0.63 eV under the calculated ones. The change from one contact to another is much less sure: in those spectra it was 0.23 eV off, no better than predicting no change (0.20), and in devices, mostly of thicker flakes that were calculated as one sheet, it was 0.34 eV off against 0.42, a gain that rests on one laboratory's series, with only 5 of 14 large calculated changes measured at half their size or more. One more measured contact gave no result, as its relaxation didn't settle. A later comparison, with one spectrum each of MoSSe, WSSe, PtTe₂, phosphorene, arsenene and PbI₂ (such as that of Sakano et al.), was worse: their hole barriers were 0.38 eV off (0.73 for phosphorene), and a change of channel 0.41 eV, against 0.73 for predicting none. Beyond those, only the dichalcogenides of Mo and W, PtSe₂, InSe and GaSe were compared. The other properties, the metallic compounds and most of the other contacts weren't.", "properties": {"electron barrier": {"bar": "missed, with an error of 0.23 eV in a change of contact in spectra, against 0.20 for predicting no change, though it met the bar in devices and, over all the spectra, for a change of channel", "least_change_taken_as_resolved": "0.45 eV"}, "hole barrier": {"bar": "missed, with an error of 0.23 eV in a change of contact in spectra, against 0.20 for predicting no change, though it met the bar in devices and, over all the spectra, for a change of channel", "least_change_taken_as_resolved": "0.45 eV"}}, "failed": {"a barrier's change between two contacts, against spectra": "an error in a change of 0.23 eV, against a bar of 0.40 and 0.20 for predicting no change, though it beat that against devices"}}, "limits": "This is an ideal, clean and static contact to an undoped sheet, unlike a metal that is evaporated straight onto one. The free sheet's edges are moved rigidly, which leaves out the contact's screening of the gap and the mixing of their states. Barriers read from transistors can be far lower. Only pure Fe, Co and Ni have spin, and no charge density wave is looked for, though a contact's free top layer can relax into one. The sheet can shift one thin slab's work function by up to about 0.3 eV.", "definitions": "The electron barrier is the sheet's conduction edge less the Fermi level, and the hole barrier the Fermi level less its valence edge. The spacing is between the two facing planes of atoms. The work of separation parts the two without letting either relax.", "free_sheet": {"structure": "GaSe type", "lattice_A": [3.75, 3.75], "ionisation_energy_eV": 6.312, "electron_affinity_eV": 3.324}, "values": {"electron_barrier_eV": 2.179, "hole_barrier_eV": 0.809, "work_function_of_slab_underside_eV": 5.793, "vacuum_level_change_on_adding_sheet_eV": -0.291, "rigid_work_of_separation_J_per_m2": 0.267, "spacing_between_outer_planes_A": 3.377}, "cells": [{"contact_thickness": "2 layers", "contact_strains": [-0.0095, -0.0095], "area_A2": 36.54, "weight": 0.478, "values": {"electron_barrier_eV": 2.136, "hole_barrier_eV": 0.852, "work_function_of_slab_underside_eV": 5.73, "vacuum_level_change_on_adding_sheet_eV": -0.27, "rigid_work_of_separation_J_per_m2": 0.267, "spacing_between_outer_planes_A": 3.384}, "largest_force_eV_per_A": 0.011, "structure_from_learned_potential": {"cell_A": [[-0.0, 6.496, 0.0], [-5.625, -3.248, 0.0], [0.0, 0.0, 36.806]], "symbols": ["Ga", "Ga", "Se", "Se", "Ga", "Ga", "Se", "Se", "Ga", "Ga", "Se", "Se", "S", "S", "S", "S", "Nb", "Nb", "Nb", "Nb", "C", "C", "C", "C", "Nb", "Nb", "Nb", "Nb", "S", "S", "S", "S", "S", "S", "S", "S", "Nb", "Nb", "Nb", "Nb", "C", "C", "C", "C", "Nb", "Nb", "Nb", "Nb", "S", "S", "S", "S"], "positions_A": [[-3.692, 5.385, 28.633], [-3.689, 5.386, 26.187], [-3.692, 7.551, 29.806], [-3.694, 7.546, 25.03], [0.06, 5.385, 28.63], [0.062, 5.387, 26.184], [0.058, 7.551, 29.804], [0.063, 7.556, 25.032], [-1.819, 8.63, 28.629], [-1.817, 8.63, 26.183], [-1.815, 10.797, 29.801], [-1.811, 10.796, 25.035], [0.001, 3.252, 21.638], [-2.803, 1.634, 21.632], [-0.001, -0.005, 21.632], [-2.821, -1.613, 21.634], [-0.941, 4.872, 20.0], [-3.75, 3.251, 19.999], [-0.935, 1.626, 19.999], [-3.751, 0.005, 20.0], [-1.875, 3.252, 18.807], [-4.688, 1.628, 18.808], [-1.875, 0.004, 18.808], [-4.688, -1.62, 18.807], [0.001, 3.251, 17.612], [-2.812, 1.628, 17.612], [0.002, 0.002, 17.612], [-2.812, -1.621, 17.612], [-0.938, 4.872, 15.98], [-3.75, 3.248, 15.98], [-0.938, 1.624, 15.98], [-3.75, 0.0, 15.98], [0.0, 3.248, 12.662], [-2.813, 1.624, 12.662], [0.0, 0.0, 12.662], [-2.813, -1.624, 12.662], [-0.938, 4.872, 11.028], [-3.75, 3.248, 11.028], [-0.938, 1.624, 11.028], [-3.75, 0.0, 11.028], [-1.875, 3.248, 9.83], [-4.688, 1.624, 9.83], [-1.875, 0.0, 9.83], [-4.688, -1.624, 9.83], [0.0, 3.248, 8.635], [-2.813, 1.624, 8.635], [0.0, 0.0, 8.635], [-2.813, -1.624, 8.635], [-0.938, 4.872, 7.0], [-3.75, 3.248, 7.0], [-0.938, 1.624, 7.0], [-3.75, 0.0, 7.0]]}, "structure_after_dft": {"cell_A": [[-0.0, 6.496, 0.0], [-5.625, -3.248, 0.0], [0.0, 0.0, 36.806]], "symbols": ["Ga", "Ga", "Se", "Se", "Ga", "Ga", "Se", "Se", "Ga", "Ga", "Se", "Se", "S", "S", "S", "S", "Nb", "Nb", "Nb", "Nb", "C", "C", "C", "C", "Nb", "Nb", "Nb", "Nb", "S", "S", "S", "S", "S", "S", "S", "S", "Nb", "Nb", "Nb", "Nb", "C", "C", "C", "C", "Nb", "Nb", "Nb", "Nb", "S", "S", "S", "S"], "positions_A": [[-3.689, 5.383, 28.506], [-3.688, 5.383, 26.074], [-3.692, 7.549, 29.665], [-3.695, 7.546, 24.916], [0.059, 5.385, 28.505], [0.058, 5.385, 26.072], [0.059, 7.55, 29.665], [0.06, 7.555, 24.916], [-1.817, 8.632, 28.505], [-1.817, 8.632, 26.072], [-1.815, 10.797, 29.667], [-1.812, 10.795, 24.912], [0.0, 3.248, 21.538], [-2.806, 1.628, 21.527], [-0.001, -0.008, 21.527], [-2.819, -1.619, 21.529], [-0.94, 4.869, 19.895], [-3.75, 3.248, 19.895], [-0.934, 1.624, 19.895], [-3.751, 0.004, 19.895], [-1.875, 3.247, 18.699], [-4.689, 1.625, 18.699], [-1.875, 0.0, 18.699], [-4.687, -1.623, 18.699], [0.0, 3.248, 17.502], [-2.812, 1.625, 17.502], [0.0, -0.001, 17.502], [-2.814, -1.624, 17.502], [-0.938, 4.872, 15.867], [-3.75, 3.248, 15.867], [-0.938, 1.624, 15.867], [-3.75, 0.0, 15.867], [0.0, 3.248, 12.848], [-2.813, 1.624, 12.848], [0.0, 0.0, 12.848], [-2.813, -1.624, 12.848], [-0.938, 4.872, 11.214], [-3.75, 3.248, 11.214], [-0.938, 1.624, 11.214], [-3.75, 0.0, 11.214], [-1.875, 3.248, 10.015], [-4.688, 1.624, 10.015], [-1.875, 0.0, 10.015], [-4.688, -1.624, 10.015], [0.0, 3.248, 8.82], [-2.813, 1.624, 8.82], [0.0, 0.0, 8.82], [-2.813, -1.624, 8.82], [-0.938, 4.872, 7.184], [-3.75, 3.248, 7.184], [-0.938, 1.624, 7.184], [-3.75, 0.0, 7.184]]}}, {"contact_thickness": "2 layers", "contact_strains": [0.0087, 0.0087], "area_A2": 85.26, "weight": 0.522, "values": {"electron_barrier_eV": 2.219, "hole_barrier_eV": 0.769, "work_function_of_slab_underside_eV": 5.85, "vacuum_level_change_on_adding_sheet_eV": -0.309, "rigid_work_of_separation_J_per_m2": 0.266, "spacing_between_outer_planes_A": 3.37}, "largest_force_eV_per_A": 0.017, "structure_from_learned_potential": {"cell_A": [[-1.875, 9.743, 0.0], [-7.5, -6.496, 0.0], [0.0, 0.0, 36.623]], "symbols": ["Ga", "Ga", "Se", "Se", "Ga", "Ga", "Se", "Se", "Ga", "Ga", "Se", "Se", "Ga", "Ga", "Se", "Se", "Ga", "Ga", "Se", "Se", "Ga", "Ga", "Se", "Se", "Ga", "Ga", "Se", "Se", "S", "S", "S", "S", "S", "S", "S", "S", "S", "Nb", "Nb", "Nb", "Nb", "Nb", "Nb", "Nb", "Nb", "Nb", "C", "C", "C", "C", "C", "C", "C", "C", "C", "Nb", "Nb", "Nb", "Nb", "Nb", "Nb", "Nb", "Nb", "Nb", "S", "S", "S", "S", "S", "S", "S", "S", "S", "S", "S", "S", "S", "S", "S", "S", "S", "S", "Nb", "Nb", "Nb", "Nb", "Nb", "Nb", "Nb", "Nb", "Nb", "C", "C", "C", "C", "C", "C", "C", "C", "C", "Nb", "Nb", "Nb", "Nb", "Nb", "Nb", "Nb", "Nb", "Nb", "S", "S", "S", "S", "S", "S", "S", "S", "S"], "positions_A": [[-11.891, -1.089, 28.443], [-11.888, -1.094, 25.998], [-11.889, 1.08, 29.611], [-11.89, 1.08, 24.865], [-13.767, 2.166, 28.444], [-13.774, 2.165, 25.999], [-13.76, 4.329, 29.623], [-13.777, 4.328, 24.843], [-10.011, 2.163, 28.444], [-10.01, 2.169, 26.0], [-10.014, 4.331, 29.613], [-10.019, 4.332, 24.841], [-11.892, 5.411, 28.439], [-11.895, 5.41, 25.991], [-11.887, 7.576, 29.612], [-11.883, 7.578, 24.841], [-6.263, 2.163, 28.456], [-6.265, 2.163, 26.011], [-6.265, 4.331, 29.623], [-6.259, 4.318, 24.843], [-8.138, 5.409, 28.441], [-8.138, 5.406, 25.993], [-8.14, 7.576, 29.614], [-8.14, 7.569, 24.841], [-10.012, 8.66, 28.44], [-10.012, 8.662, 25.992], [-10.015, 10.822, 29.622], [-10.009, 10.834, 24.845], [-1.257, 6.491, 21.47], [-3.763, 4.337, 21.47], [-0.628, 3.253, 21.475], [-6.253, 2.17, 21.476], [-3.117, 1.089, 21.47], [0.002, -0.004, 21.47], [-5.621, -1.069, 21.47], [-4.378, 7.584, 21.449], [-6.884, 5.427, 21.47], [-2.501, 7.938, 19.851], [-5.007, 5.775, 19.851], [-1.881, 4.689, 19.857], [-7.502, 3.611, 19.858], [-4.378, 2.526, 19.858], [-1.249, 1.444, 19.857], [-6.879, 0.363, 19.858], [-3.752, -0.717, 19.851], [-6.254, -2.881, 19.858], [-3.128, 6.137, 18.682], [-5.628, 3.972, 18.682], [-2.502, 2.889, 18.684], [-8.126, 1.808, 18.683], [-5.003, 0.727, 18.682], [-1.875, -0.357, 18.682], [-7.504, -1.439, 18.684], [-4.378, -2.521, 18.682], [-6.876, -4.687, 18.685], [-1.251, 6.497, 17.505], [-3.752, 4.332, 17.505], [-0.626, 3.25, 17.505], [-6.251, 2.168, 17.507], [-3.125, 1.086, 17.505], [0.0, 0.003, 17.505], [-5.627, -1.079, 17.505], [-4.376, 7.581, 17.504], [-6.878, 5.416, 17.505], [-2.5, 7.939, 15.897], [-5.0, 5.774, 15.897], [-1.875, 4.691, 15.897], [-7.5, 3.609, 15.897], [-4.375, 2.526, 15.897], [-1.25, 1.444, 15.897], [-6.875, 0.361, 15.897], [-3.75, -0.722, 15.897], [-6.25, -2.887, 15.897], [-1.25, 6.496, 12.579], [-3.75, 4.33, 12.579], [-0.625, 3.248, 12.579], [-6.25, 2.165, 12.579], [-3.125, 1.083, 12.579], [0.0, 0.0, 12.579], [-5.625, -1.083, 12.579], [-4.375, 7.578, 12.579], [-6.875, 5.413, 12.579], [-2.5, 7.939, 10.968], [-5.0, 5.774, 10.968], [-1.875, 4.691, 10.968], [-7.5, 3.609, 10.968], [-4.375, 2.526, 10.968], [-1.25, 1.444, 10.968], [-6.875, 0.361, 10.968], [-3.75, -0.722, 10.968], [-6.25, -2.887, 10.968], [-3.125, 6.135, 9.788], [-5.625, 3.97, 9.788], [-2.5, 2.887, 9.788], [-8.126, 1.804, 9.788], [-5.0, 0.722, 9.788], [-1.875, -0.361, 9.788], [-7.5, -1.444, 9.788], [-4.375, -2.526, 9.788], [-6.875, -4.691, 9.788], [-1.25, 6.496, 8.612], [-3.75, 4.33, 8.612], [-0.625, 3.248, 8.612], [-6.25, 2.165, 8.612], [-3.125, 1.083, 8.612], [0.0, 0.0, 8.612], [-5.625, -1.083, 8.612], [-4.375, 7.578, 8.612], [-6.875, 5.413, 8.612], [-2.5, 7.939, 7.0], [-5.0, 5.774, 7.0], [-1.875, 4.691, 7.0], [-7.5, 3.609, 7.0], [-4.375, 2.526, 7.0], [-1.25, 1.444, 7.0], [-6.875, 0.361, 7.0], [-3.75, -0.722, 7.0], [-6.25, -2.887, 7.0]]}, "structure_after_dft": {"cell_A": [[-1.875, 9.743, 0.0], [-7.5, -6.496, 0.0], [0.0, 0.0, 36.623]], "symbols": ["Ga", "Ga", "Se", "Se", "Ga", "Ga", "Se", "Se", "Ga", "Ga", "Se", "Se", "Ga", "Ga", "Se", "Se", "Ga", "Ga", "Se", "Se", "Ga", "Ga", "Se", "Se", "Ga", "Ga", "Se", "Se", "S", "S", "S", "S", "S", "S", "S", "S", "S", "Nb", "Nb", "Nb", "Nb", "Nb", "Nb", "Nb", "Nb", "Nb", "C", "C", "C", "C", "C", "C", "C", "C", "C", "Nb", "Nb", "Nb", "Nb", "Nb", "Nb", "Nb", "Nb", "Nb", "S", "S", "S", "S", "S", "S", "S", "S", "S", "S", "S", "S", "S", "S", "S", "S", "S", "S", "Nb", "Nb", "Nb", "Nb", "Nb", "Nb", "Nb", "Nb", "Nb", "C", "C", "C", "C", "C", "C", "C", "C", "C", "Nb", "Nb", "Nb", "Nb", "Nb", "Nb", "Nb", "Nb", "Nb", "S", "S", "S", "S", "S", "S", "S", "S", "S"], "positions_A": [[-11.89, -1.092, 28.32], [-11.887, -1.098, 25.89], [-11.89, 1.08, 29.469], [-11.89, 1.08, 24.762], [-13.771, 2.166, 28.32], [-13.777, 2.166, 25.89], [-13.763, 4.329, 29.484], [-13.775, 4.327, 24.724], [-10.009, 2.166, 28.32], [-10.005, 2.171, 25.89], [-10.016, 4.331, 29.477], [-10.02, 4.332, 24.722], [-11.892, 5.41, 28.314], [-11.894, 5.411, 25.88], [-11.886, 7.574, 29.477], [-11.883, 7.578, 24.722], [-6.264, 2.162, 28.325], [-6.264, 2.162, 25.893], [-6.267, 4.328, 29.484], [-6.259, 4.319, 24.725], [-8.138, 5.408, 28.314], [-8.139, 5.406, 25.88], [-8.142, 7.572, 29.477], [-8.14, 7.568, 24.722], [-10.013, 8.66, 28.314], [-10.011, 8.661, 25.88], [-10.014, 10.821, 29.484], [-10.01, 10.832, 24.725], [-1.255, 6.488, 21.358], [-3.758, 4.331, 21.358], [-0.625, 3.248, 21.367], [-6.25, 2.166, 21.368], [-3.116, 1.083, 21.359], [0.004, -0.006, 21.358], [-5.621, -1.076, 21.358], [-4.375, 7.578, 21.34], [-6.88, 5.421, 21.358], [-2.498, 7.937, 19.746], [-5.003, 5.773, 19.746], [-1.878, 4.687, 19.75], [-7.499, 3.61, 19.752], [-4.375, 2.524, 19.752], [-1.245, 1.443, 19.75], [-6.877, 0.362, 19.752], [-3.75, -0.719, 19.746], [-6.253, -2.882, 19.75], [-3.126, 6.134, 18.565], [-5.626, 3.968, 18.567], [-2.501, 2.886, 18.568], [-8.124, 1.805, 18.567], [-5.001, 0.723, 18.567], [-1.874, -0.36, 18.565], [-7.502, -1.442, 18.568], [-4.376, -2.524, 18.565], [-6.874, -4.691, 18.568], [-1.25, 6.493, 17.385], [-3.751, 4.329, 17.385], [-0.625, 3.248, 17.386], [-6.25, 2.165, 17.387], [-3.124, 1.084, 17.385], [0.002, 0.0, 17.385], [-5.627, -1.081, 17.385], [-4.375, 7.578, 17.382], [-6.878, 5.414, 17.385], [-2.5, 7.939, 15.775], [-5.0, 5.774, 15.775], [-1.875, 4.691, 15.775], [-7.5, 3.609, 15.775], [-4.375, 2.526, 15.775], [-1.25, 1.444, 15.775], [-6.875, 0.361, 15.775], [-3.75, -0.722, 15.775], [-6.25, -2.887, 15.775], [-1.25, 6.496, 12.777], [-3.75, 4.33, 12.777], [-0.625, 3.248, 12.777], [-6.25, 2.165, 12.777], [-3.125, 1.083, 12.777], [0.0, 0.0, 12.777], [-5.625, -1.083, 12.777], [-4.375, 7.578, 12.777], [-6.875, 5.413, 12.777], [-2.5, 7.939, 11.167], [-5.0, 5.774, 11.167], [-1.875, 4.691, 11.167], [-7.5, 3.609, 11.167], [-4.375, 2.526, 11.167], [-1.25, 1.444, 11.167], [-6.875, 0.361, 11.167], [-3.75, -0.722, 11.167], [-6.25, -2.887, 11.167], [-3.125, 6.135, 9.984], [-5.625, 3.97, 9.984], [-2.5, 2.887, 9.984], [-8.126, 1.804, 9.984], [-5.0, 0.722, 9.984], [-1.875, -0.361, 9.984], [-7.5, -1.444, 9.984], [-4.375, -2.526, 9.984], [-6.875, -4.691, 9.984], [-1.25, 6.496, 8.803], [-3.75, 4.33, 8.803], [-0.625, 3.248, 8.803], [-6.25, 2.165, 8.803], [-3.125, 1.083, 8.803], [0.0, 0.0, 8.803], [-5.625, -1.083, 8.803], [-4.375, 7.578, 8.803], [-6.875, 5.413, 8.803], [-2.5, 7.939, 7.193], [-5.0, 5.774, 7.193], [-1.875, 4.691, 7.193], [-7.5, 3.609, 7.193], [-4.375, 2.526, 7.193], [-1.25, 1.444, 7.193], [-6.875, 0.361, 7.193], [-3.75, -0.722, 7.193], [-6.25, -2.887, 7.193]]}}], "run_times": ["starting structure from the learned potential PET-MAD, 2 runs (52 to 118 atoms): 22 to 33 s each on 16 vCPUs (Intel Xeon).", "r²SCAN+rVV10 relaxation in our DFT code (52 atoms): 241 s on 16 vCPUs (AMD EPYC).", "r²SCAN+rVV10 single point in our DFT code (52 atoms): 142 s on 16 vCPUs (AMD EPYC).", "r²SCAN+rVV10 single points on the whole and its two parts in our DFT code (52 atoms): 59 s on 16 vCPUs (AMD EPYC).", "r²SCAN+rVV10 relaxation in our DFT code (118 atoms): 403 s on 60 vCPUs (AMD EPYC).", "r²SCAN+rVV10 single point in our DFT code (118 atoms): 243 s on 60 vCPUs (AMD EPYC).", "r²SCAN+rVV10 single points on the whole and its two parts in our DFT code (118 atoms): 112 s on 60 vCPUs (AMD EPYC)."]}